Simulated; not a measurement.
{"formula": "RhPdZnSn", "space_group": "F-43m", "property": "Bader charges", "method": {"name": "r²SCAN, with Bader's analysis of the density", "program": "our DFT code", "known_error": "In our tests on over 100 crystals, our DFT code's and VASP's mean charges of an element differed by 0.01 e in the median, and by about 0.3 e at most, in perchlorates, where our DFT code's match a calculation with all the electrons."}, "notes": ["A Bader charge is not an oxidation state: in a salt it's usually smaller, and in an alloy it also counts how the atoms share the space.", "Our own script averages the atoms' charges, and gives any maximum of the density on a bond between two like atoms of a non-metal or metalloid to those atoms.", "Electrons between the atoms, as in an electride, count as an atom's unless the density has a maximum there.", "The values leave out spin–orbit coupling."], "values": {"mean_charges_e": {"Rh": -0.69, "Pd": -0.53, "Zn": 0.5, "Sn": 0.71}, "mean_basin_volumes_Å3": {"Rh": 17.7, "Pd": 16.9, "Zn": 11.5, "Sn": 15.7}}, "structure": {"cell": {"a": 6.274}, "sites": [["Rh", "4a", 0, 0, 0], ["Pd", "4b", 0.5, 0.5, 0.5], ["Zn", "4c", 0.25, 0.25, 0.25], ["Sn", "4d", 0.75, 0.75, 0.75]], "relaxed_in": "r²SCAN", "starting_structure": "a calculated one from the Alexandria database"}, "ground_state": {"method": "r²SCAN", "program": "our DFT code", "energy_above_hull_meV_per_atom": 85, "magnetic_order": "none"}, "run_times": {"this_property": ["Our DFT code, r²SCAN single point with Bader charges (4 atoms, 15×15×15 k-mesh): 22 s on 4 vCPUs (Intel Xeon)."]}}